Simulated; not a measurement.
{"formula": "Ca2TiO4", "space_group": "I4/mmm", "property": "elastic stiffness", "method": {"name": "r²SCAN, from the stresses under strains of about 1% with the atoms relaxed, at 0 K", "program": "dft", "known_error": "In our tests of r²SCAN on semiconductors and insulators without moments, the bulk modulus was typically 6% from the measured one (167 crystals), and the shear modulus 4%, mostly too high (57)."}, "notes": ["The constants are the independent ones, in Voigt's notation, with x along a and y in the plane of a and b.", "The first three moduli are a polycrystal's, as Hill's means of Reuss's and Voigt's bounds, and they give the sound speeds and the Debye temperature. The hydrostatic bulk modulus is a single crystal's, in the limit of zero pressure. The minimum conductivity is Cahill's estimate of what vibrations alone would carry in the same solid fully disordered, at high temperature, and isn't the crystal's.", "An elastically stable crystal can still have unstable vibrations.", "The remaining notes are on the crystal's structure and ground state.", "The gap in r²SCAN is typically 20 to 30% too narrow, by our tests."], "caution": "The crystal's structure or ground state is in some doubt; see the notes after the results.", "structure": {"cell": {"a": 3.817, "c": 11.887}, "sites": [["Ca", "4e", 0, 0, 0.3538], ["Ti", "2a", 0, 0, 0], ["O", "4c", 0, 0.5, 0], ["O", "4e", 0, 0, 0.1657]], "relaxed_in": "r²SCAN", "starting_structure": "a calculated one from the Materials Project"}, "values": {"bulk_modulus_GPa": 155, "shear_modulus_GPa": 91.1, "young_modulus_GPa": 228, "poisson_ratio": 0.25, "elastically_stable": true, "elastic_constants_GPa": {"C11": 297, "C12": 65.5, "C13": 95.7, "C33": 288, "C44": 86.5, "C66": 77.9}, "density_g_per_cm3": 3.68, "hydrostatic_bulk_modulus_GPa": 155, "bulk_modulus_bounds_GPa": [155, 155], "shear_modulus_bounds_GPa": [90.2, 91.9], "universal_anisotropy_index": 0.09, "bulk_over_shear_modulus": 1.7, "young_moduli_along_x_y_z_GPa": [261, 261, 237], "linear_compressibilities_along_x_y_z_per_TPa": [2.23, 2.23, 1.99], "longitudinal_sound_speed_km_per_s": 8.67, "transverse_sound_speed_km_per_s": 4.97, "mean_sound_speed_km_per_s": 5.52, "debye_temperature_K": 711, "minimum_lattice_thermal_conductivity_W_per_m_K": 1.9}, "ground_state": {"method": "r²SCAN", "program": "dft", "energy_above_hull_meV_per_atom": 43, "magnetic_order": "none"}, "notes_on_the_results": {"notes": ["The remaining notes are on the crystal's structure and ground state.", "The crystal lies 43 meV per atom above another structure of this formula, one built by analogy with a form of Ca₂GeO₄, in space group Pnma."]}, "run_times": {"this_property": ["r²SCAN relaxation in a fixed cell for the elastic constants (7 atoms, 243 k-points, 5 steps): 6 s on 16 vCPUs (AMD EPYC).", "r²SCAN relaxation in a fixed cell for the elastic constants, 4 runs (7 atoms, 243 k-points): from 7 s to 12 s (both of those: 4 steps) on 4 vCPUs, summing to 36 s.", "Together these used 4.0 vCPU-minutes."]}}